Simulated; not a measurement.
{"formula": "Ni4Rh5", "space_group": "I4/mmm", "property": "magnetic ground state among collinear orders", "method": {"name": "r²SCAN", "program": "dft", "known_error": "On metals of V to Ni other than oxides and halides in our tests, it told rightly whether a magnet has a net moment or is an antiferromagnet in 82 of 96, made strong magnets' net moments 14% too large on average, and gave moments to 13 of 22 that have no magnetic order. Its competing phases and elements may have used any of our builds. Put on one zero, their energies agreed within 0.13 meV per atom in nine of ten, but about one magnetic run in fifty ended in another state."}, "notes": ["The moments are spins alone, and a site's is that within a sphere whose radius is about 0.4 of its atom's shortest bond.", "A label such as Rh1 counts that element's sites, in the structure's order.", "Moments that are too large can reverse the polarisation's sign, as they do in iron.", "In our tests r²SCAN made most magnetic metals' net moments too large, a few by over half. A weak moment can be several times too large, and even a large one may not be real."], "caution": "Some of these results are doubtful; see the notes after them.", "structure": {"cell": {"a": 7.855, "c": 3.674}, "sites": [["Ni", "8h", 0.3329, 0.3329, 0], ["Rh", "2a", 0, 0, 0], ["Rh", "8i", 0.3297, 0, 0]], "relaxed_in": "r²SCAN", "starting_structure": "a calculated one from the Alexandria database"}, "values": {"magnetic_order": "ferromagnetic", "kind_of_order_is_decided_in_this_method": true, "net_moment_μB_per_formula_unit": 7.65, "magnetisation_T": 0.79, "site_moments_μB": {"Ni": 0.94, "Rh1": 0.92, "Rh2": 0.83}, "spin_polarisation_at_fermi_level_percent": -9, "list_of_orders": [{"order": "parallel spins", "energy_meV_per_magnetic_atom": 0}, {"order": "spins opposed in all of the Ni–Ni pairs at 2.60 Å (0.7 μB on Ni and 0.8 μB on only 1/5 of the Rh)", "energy_meV_per_magnetic_atom": 43}, {"order": "spins opposed in half of the Ni–Rh2 pairs at 2.59 Å, half of the Ni–Ni pairs at 2.60 Å and none of the Ni–Rh2 pairs at 2.62 Å (0.7 μB on Ni and 0.3 μB on only 4/5 of the Rh)", "energy_meV_per_magnetic_atom": 50}]}, "ground_state": {"method": "r²SCAN", "program": "dft", "energy_above_hull_meV_per_atom": 35}, "notes_on_the_results": {"notes": ["By their coarse meshes of k-points, the list's energies can be several meV off.", "The polarisation is averaged over about 0.1 eV, and is negative since it favours the minority spin.", "This is the lowest state found from 11 collinear starts. The list's distances and energies, per Ni or Rh atom, are from rougher runs with fewer k-points, on the structure relaxed from parallel spins. With the two compared states relaxed and with the full k-points, the best other state (spins opposed in none of the Ni–Rh2 pairs at 2.59 Å, all of Ni–Ni at 2.60 Å and all of Ni–Rh2 at 2.62 Å) lies 41 meV per Ni or Rh atom higher. The list leaves out the state without moments, which lies at +61.", "The ground state leaves out spin–orbit coupling, which is strong on Rh, and can change or remove the moments, and with them the order and any gap."]}}